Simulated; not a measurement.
{"formula": "Nb6SnSb", "space_group": "Amm2", "property": "optical response and colour of a metal", "method": {"name": "r²SCAN", "program": "dft", "known_error": "In our tests on 21 metals, its reflectance near 633 nm missed the measured one by 4 percentage points in the median, but by 19 to 28 in copper, TiN and AuAl₂, and in an earlier test by 38 in VN."}, "notes": ["The spectrum is that of independent particles, without local fields or spin–orbit coupling. The free electrons' damping isn't calculated, but taken as 0.1 eV. The transitions between bands are smeared by 0.1 eV, and their lifetimes, which would smooth peaks and dips, are left out.", "A reflectance is a flat surface's at normal incidence, and the colour is that of its mirror reflection in daylight. They and ε are means over polarisations. The film is free-standing and has that mean ε, and the sunlight is AM1.5G. The sphere is far smaller than the wavelength, and a value for a range is a mean over photon energy.", "The lowest plasmon is taken as the first energy at which ε₁ rises through zero with an ε₂ under 2, or under 5 if that zero is sharp. The strongest peak of energy loss can lie far higher. Over 8 eV ε₁ often grazes zero, so the plasmon can be many eV wide, and another zero could have counted. Its energy hasn't been tested against measurement."], "values": {"unscreened_plasma_energy_of_free_electrons_eV": 2.94, "least_unscreened_plasma_energy_over_polarisations_eV": 2.37, "polarisation_of_plasmon_and_onset": "along a", "lowest_plasmon_eV": 19.63, "interband_onset_eV": null, "reflectance_percent": {"450 nm": 52, "550 nm": 54, "633 nm": 56, "650 nm": 57}, "permittivity_at_633_nm": {"ε1": 2.2, "ε2": 25}, "interband_ε2": {"0.5 eV": 75, "0.75 eV": 59, "1 eV": 47, "1.25 eV": 37, "1.5 eV": 37, "2 eV": 25, "3 eV": 20, "5 eV": 13}, "colour_CIELAB": {"L*": 79, "a*": 0, "b*": 2, "C*": 2}, "sunlight_absorbed_by_an_opaque_piece_percent": 41, "daylight_through_a_10_nm_film_percent": 19, "width_of_hyperbolic_range_eV": 0.0, "absorption_of_a_small_sphere_in_water_um2_per_um3": {"400 to 700 nm": 11, "700 to 1350 nm": 3.7}, "mean_interband_ε2_from_800_to_2500_nm": 50}, "structure": {"cell": {"a": 4.849, "b": 6.272, "c": 9.849}, "sites": [["Nb", "2a", 0, 0, 0], ["Nb", "2b", 0.5, 0, 0.2696], ["Nb", "4d", 0, 0.245, 0.2321], ["Nb", "4e", 0.5, 0.2455, 0.0366], ["Sn", "2a", 0, 0, 0.48], ["Sb", "2b", 0.5, 0, 0.7881]], "relaxed_in": "r²SCAN", "starting_structure": "a calculated one from the Alexandria database"}, "ground_state": {"method": "r²SCAN", "program": "dft", "energy_above_hull_meV_per_atom": 89, "magnetic_order": "none"}, "notes_on_the_results": {"notes": ["The free electrons' plasma energy is 2.94 eV (3.5 along a, 2.8 along b and 2.4 along c). The plasmon is given for light polarised along a, where the crystal conducts best. That polarisation's ε₁ first rises through zero at 0.76 eV, but with an ε₂ of 48 that is too damped to count as a plasmon. The lowest zero that is sharp, or has little loss, is the plasmon at 19.63 eV.", "For light polarised along a, the ε₂ of the transitions between bands is already over 1 at 0.3 eV, the lowest energy that is looked at, so no onset is given. A clear window, in which it stays under 1 just above the plasmon, is looked for only where the plasmon lies under 5 eV.", "At 633 nm, by axis, ε is 2.4 + 31i along a, −0.31 + 18i along b and 4.6 + 26i along c. Depending on the polarisation, it reflects 59% along a, 53% along b and 55% along c, a contrast of 7 points by the unrounded values.", "The absorption of a small sphere of it in water has no strong, clear peak between 0.5 and 5 eV, but rises to 41 μm² per μm³ by 5 eV. The sphere's plasmon needs ε₁ near −3.5 and a small ε₂.", "From 2.90 eV to 4.15 eV, ε₁ is negative for one polarisation and positive for another, and that is the widest of several such stretches. But to count as hyperbolic it has to be larger in size than ε₂ in both, and no such range is 0.05 eV wide. Within that stretch it comes nearest at 3.37 eV, where ε is −3.4 + 20i along a, 3.4 + 20i along b and 2.5 + 18i along c.", "The remaining notes are on the crystal's structure and ground state.", "The crystal lies 89 meV per atom above another structure of this formula, one from OQMD in space group Pm-3."]}, "run_times": {"this_property": ["r²SCAN single point with independent-particle optics (8 atoms, 420 k-points, 210-point k-mesh for the optics, 128 bands, k·p interpolation between the k-points): 2.2 min on 4 vCPUs (Intel Xeon)."]}}